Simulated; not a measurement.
{"formula": "Zn7P10", "space_group": "Fdd2", "property": "point defect", "of": {"defect": "O on P's site", "site": ["P", "16b", 0.0798, 0.2482, 0.2149]}, "method": {"name": "DD-RSH-CAM supercell at one k-point, with the atoms held where r²SCAN left them after a search in PBEsol, and corrected for its size", "program": "VASP 6.6.1, with our DFT code for the band gap and the permittivities, and pydefect 0.10.1 for the correction", "known_error": "Seventeen donors' levels were 0.19 eV from measured ones on average, but the six deeper than 0.1 eV were 0.4 off and the worst 1.7."}, "notes": ["Only the nearest neighbours are listed, so longer bonds may be left out.", "The remaining notes are on the crystal's structure and ground state.", "The gap in r²SCAN is typically 20 to 30% too narrow, by our tests."], "structure": {"cell": {"a": 21.507, "b": 26.074, "c": 4.36}, "sites": [["Zn", "8a", 0, 0, 0], ["Zn", "16b", 0.0002, 0.2019, 0.4709], ["Zn", "16b", 0.1117, 0.2896, 0.6666], ["Zn", "16b", 0.1204, 0.4226, 0.2698], ["P", "16b", 0.036, 0.1376, 0.821], ["P", "16b", 0.0416, 0.0611, 0.6375], ["P", "16b", 0.0439, 0.4402, 0.8615], ["P", "16b", 0.0497, 0.3696, 0.5967], ["P", "16b", 0.0798, 0.2482, 0.2149]], "relaxed_in": "r²SCAN", "starting_structure": "a calculated one from the Materials Cloud three-dimensional crystals database, as copied in the data set Massive Atomic Diversity"}, "values": {"host_band_gap_eV": 2.07, "stable_charges": [1, -1], "transition_levels": [{"charges": "+1/-1", "above_valence_band_eV": 1.63, "below_conduction_band_eV": 0.44}]}, "ground_state": {"method": "r²SCAN", "program": "our DFT code", "energy_above_hull_meV_per_atom": 71, "magnetic_order": "none"}, "notes_on_the_results": {"notes": ["Charges from +1 to −1 were calculated, in a supercell of 102 atoms whose images lie 12.6 Å apart. There, at one mean-value k-point, away from Γ, VASP relaxed 13 defect structures with PBEsol, and then, with r²SCAN, the best at each charge that the defect held. A relaxation stops, often at its first step in the second functional, once it is predicted to gain under 4 meV more in the first or 8 meV in the second, and that gain is counted. One that runs out of steps may have up to 50 meV left. The size correction (after Kumagai and Oba) uses a static permittivity of 18 to 20 by axis. Of three sites it is on the one that is lowest at a charge of +1, by 0.11 and 0.26 eV in PBEsol. Its other charges were started only there, and on another site its levels may differ. Of the five sites that P has, only three were calculated.", "VASP then ran DD-RSH-CAM on three of the defect's structures and on the perfect cell, with the atoms held. Those are the states that were stable in r²SCAN or might become so, and the hybrid hasn't tested any other charge. The valence-band top is the perfect cell's highest level, moved by r²SCAN's step from its k-point to the true top, and the gap of 2.1 eV is DD-RSH-CAM's by our DFT code. DD-RSH-CAM's share of exact exchange falls from 100% at short range to 8% at long range, which is the inverse of the crystal's electronic permittivity, and is half way between at 0.4 Å.", "As the Fermi level rises through the gap, the defect's charge goes from +1 to −1. (+1/−1) lies 1.63 eV above the valence-band top and 0.44 eV below the conduction-band bottom. It takes more than one electron at once (negative U), and there the charge 0 lies 0.26 eV higher.", "Counting from the valence-band top, the study from r²SCAN's energies, in HSE06's gap of 2.1 eV, has (+1/−1) at 1.49 eV. That puts (+1/−1) 0.62 eV below HSE06's conduction-band bottom.", "At a charge of +1, it has 4 Zn at 2.03 to 2.19 Å, where P had 5 Zn at 2.35 to 2.71 Å (of which 1 Zn is now 3.86 Å away), and lies 0.3 Å off the site, and one Zn atom has moved 0.8 Å away from the defect's site. At a charge of −1, it has 4 Zn at 1.94 to 2.31 Å, where P had 5 Zn at 2.35 to 2.71 Å (of which 1 Zn is now 3.54 Å away), and lies 0.7 Å off the site, and one Zn atom has moved 1.3 Å towards the defect's site."]}, "run_times": {"this_property": ["Our DFT code, r²SCAN DFPT permittivity and Born charges with their ground state (34 atoms, 36 k-points, 243-point k-mesh for the density and further k-points of its own for the field's response): 4.0 min on 16 vCPUs (AMD EPYC).", "Our DFT code, RPA@r²SCAN dielectric matrix at one q-point with its ground state (34 atoms, 3 k-points, 2,550 empty bands, 100 eV screening cutoff): 7.3 min on 16 vCPUs (AMD EPYC).", "Our DFT code, DD-RSH-CAM single point (34 atoms, 24 k-points): 2.6 min on 32 vCPUs (AMD EPYC).", "Our DFT code, DD-RSH-CAM's screened stand-in single point with band energies (34 atoms, 24 k-points, bands at 4 k-points): 5.3 min on 32 vCPUs (AMD EPYC).", "Our DFT code, r²SCAN single point (34 atoms, 24 k-points): 27 s on 4 vCPUs (AMD EPYC).", "Our DFT code, HSE06 single point with band energies (34 atoms, 24 k-points, bands at 4 k-points): 5.6 min on 32 vCPUs (AMD EPYC).", "Our DFT code, r²SCAN single point with band energies (34 atoms, 40 k-points, bands at 4 k-points): 17 s on 16 vCPUs (AMD EPYC).", "Our DFT code, r²SCAN DFPT Γ-point phonons, permittivity and Born charges with their ground state (34 atoms, 36 k-points, 243-point k-mesh for the density and further k-points of its own for the field's response): 6.6 min on 16 vCPUs (AMD EPYC).", "pydefect, finite-size charge corrections, 14 runs: 2 to 3 s each on 4 vCPUs (AMD EPYC), summing to 35 s.", "Its runs, timed or not, include those on the perfect crystal, and the semilocal search for the defect's structures."]}}